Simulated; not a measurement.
{"formula": "MnAlO4", "space_group": "I4_1md", "property": "plasma frequency and Fermi velocity", "method": {"name": "r²SCAN+U (U = 1.7 eV on Mn)", "program": "The DFT code and BoltzTraP2 26.3.1", "known_error": "In our tests on 28 metals, its plasma frequencies missed the measured ones by 13% in the median and were mostly too high, most of all in the magnets Fe and FeSn, at 1.7 and 2.6 times the measured."}, "notes": ["BoltzTraP2 interpolated the bands from 453 irreducible k-points. The sums over the Fermi surface are at 300 K, without spin–orbit coupling. The plasma frequency is Drude's, unscreened. All electrons are taken to have one mean free path λ, which isn't calculated. Correlations that make electrons heavier are left out.", "These figures depend on the U, and this method can leave a real Mott insulator metallic.", "These are the figures of the magnetic order that is given, and can change much with that order.", "The remaining notes are on the crystal's structure and ground state.", "r²SCAN+U can choose the wrong magnetic order, or give one to a crystal that really has none."], "caution": "The crystal's structure or ground state is in some doubt; see the notes after the results.", "values": {"plasma_frequency_eV": 0.97, "rms_fermi_velocity_1e5_m_per_s": 1.11, "resistivity_times_mean_free_path_1e-16_ohm_m2": 65.0, "lowest_plasma_frequency_eV": 0.88, "highest_plasma_frequency_eV": 1.02, "resistivity_times_mean_free_path_along_best_axis_1e-16_ohm_m2": 60.6, "resistivity_times_mean_free_path_along_worst_axis_1e-16_ohm_m2": 76.0, "spin_polarisation_of_current_percent": 100}, "structure": {"cell": {"a": 6.2, "c": 5.708}, "sites": [["Mn", "4a", 0, 0, 0], ["Al", "4a", 0, 0, 0.4919], ["O", "8b", 0, 0.302, 0.4935], ["O", "8b", 0, 0.3046, 0.9942]], "relaxed_in": "r²SCAN+U (U = 1.7 eV on Mn)", "starting_structure": "a calculated one from the Alexandria database"}, "ground_state": {"method": "r²SCAN+U", "program": "dft", "energy_above_hull_meV_per_atom": 125, "magnetic_order": "ferromagnetic"}, "notes_on_the_results": {"notes": ["The plasma frequency is 1.02 eV in the ab plane and 0.88 along c, with a root mean square of 0.97.", "The resistivity times λ is 60.6 × 10⁻¹⁶ Ω m² in the ab plane and 76.0 along c, with a harmonic mean of 65.0.", "The mean plasma frequency is 0.97 eV for the majority spin and 0.02 eV for the minority spin, which add in squares. In these sums the two spins have 0.27 and 0.00 states per eV and atom. With one relaxation time, the current's spin polarisation is 100%, in favour of the majority spin.", "The remaining notes are on the crystal's structure and ground state.", "The crystal comes out as a metal with its U, which suits insulators: a U favours moments, and an order of charges or orbitals that would open a gap can be missed."]}, "run_times": {"this_property": ["r²SCAN+U single point with band energies, 5 runs (12 atoms, 768 k-points, spin-polarised): from 15 s (bands at 75 k-points) to 34 s (bands at 320 k-points) on 16 vCPUs (AMD EPYC), summing to 2.2 min.", "BoltzTraP2, band interpolation and Boltzmann transport, 3 runs (12 atoms, 8 bands): from 4 s (75 irreducible k-points) to 5 s (453 irreducible k-points) on 4 vCPUs (AMD EPYC), summing to 13 s.", "Together these used 36 vCPU-minutes."]}}